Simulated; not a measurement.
{"material": "amorphous SiO₂/largely crystalline HfO₂ with an oxide layer of 75% Sn and 25% Nd", "family": "dipole layers between amorphous silica and largely crystalline hafnia", "design": {"dopant": "Sn", "codopant": "Nd", "share": 25}, "added_cations_1e14_per_cm2": {"Nd": 1.81, "Sn": 5.44}, "method": "Learned potentials made this structure. NEP89 quenched the two films, and PET-MAD relaxed them, and then, with every mass set to 25 u, melted the middle of the stack at 5000 K, held it at 3200 K for 4.5 ps, cooled it to 1400 K in 9 ps and then to 100 K, and relaxed it. r²SCAN in our DFT code at 500 eV (PAW, Γ point, dipole correction) then relaxed it for up to 12 steps, towards 0.12 eV/Å. Atoms tagged 0 stayed where the potentials put them, and those tagged 2 moved as one body. The undoped stacks' and crystalline oxides' values were calculated beforehand in our DFT code, with the same PAW files. A threshold shift is the vacuum step of a blank, which is the same stack with a layer of HfO₂, less this stack's. The learned potential is poor for open 4f shells, so it melted La in place of Nd, and only the DFT relaxation tells the two apart. There Nd is trivalent, with its 4f electrons held in the core, so their levels are left out of the gap.", "check_against_measurements": "This method missed its check: for six elements, differences between mean shifts were 0.32 V off, where 0.25 was allowed and predicting no change gives 0.44. That supports a large change's direction, and not its size. The other quantities are unchecked. No measured shift was compared for Nd. No measured shift was compared for Sn.", "limits": "There is no silicon channel, gate metal or fixed charge, and the layer was put at the interface by hand. The potentials have no explicit long-range electrostatics. PET-MAD's energies favour large dipoles more than r²SCAN's do, so it probably exaggerates differences between layers. The slab's free faces can set its gap. The melt's height is fixed by an assumed volume for each oxide, which the added thickness mostly repeats.", "note": "This is one small glass. Its step scatters from glass to glass by 0.6 to 1.2 V, depending on the layer, so only the mean of many is a prediction. A state's shares are as our DFT code divides it among the atoms, and another division would give other shares.", "caution": "Some of these results are doubtful; see the notes after them.", "zero_of_the_shifts": "The blank only adds HfO₂ to HfO₂, which should shift nothing, yet its vacuum step lies 0.26 ± 0.05 V from that of the stack with no layer, for an unknown cause. So the zero of these shifts is unsure by about that much, and those from the blank were mostly more negative than the measured ones. This layer's mean shift is negative from the blank and positive from the stack with no layer, so the calculation doesn't show which way it moves a threshold.", "threshold_shift_of_all_cells_V": {"mean": -0.174, "standard_error": 0.07, "cells": 122, "mean_from_the_stack_with_no_layer": 0.072}, "r2SCAN": {"vacuum_step_hafnia_less_silica_eV": -2.337, "slab_gap_eV": 2.951, "highest_filled_state_shares": {"Si": 0.03, "O": 0.96, "Hf": 0.0, "Sn": 0.0, "Nd": 0.01}, "lowest_empty_state_shares": {"Si": 0.01, "O": 0.61, "Hf": 0.05, "Sn": 0.31, "Nd": 0.01}, "threshold_shift_V": -0.065, "largest_force_left_eV_per_angstrom": 0.113, "dopants": {"Nd": {"effective_coordination_number": 4.55, "oxygen_bond_angstrom": 2.322, "share_of_its_oxygens_on_Si": 0.7, "share_of_its_oxygens_on_Hf": 0.4}, "Sn": {"effective_coordination_number": 5.43, "oxygen_bond_angstrom": 2.053, "share_of_its_oxygens_on_Si": 0.15, "share_of_its_oxygens_on_Hf": 0.77}}, "Si_O_Si_bridges": 43, "oxygens_on_one_Si": 10, "O_O_bonds": 0}, "structure_from_the_learned_potentials": {"cell_angstrom": [10.5, 10.5, 29.0], "elements": "Si O O O O O Si Si Si O O Si O O O O Si O Si O O Si Si O O O Si O O Si O O Si Si O Si O Si O O Si Si Si O O O O O Si O O O O O O O O O Si O O O Si O Si O Si O O O Si O Hf Hf Hf O O O O O O O O O O O O Hf Hf Hf O O Hf Hf Hf O Hf Hf O Hf Hf O O O O O Hf O O O Hf Hf O Hf O O O Hf O Hf O O O O O O O O Hf O O O O O O Hf Hf Hf O Hf O O O O Sn O O O Sn O Sn Sn Sn O Nd O O O Sn O O O O O Nd O O", "tags": "11100010111010010101100000010100011110001100100101010010101101101001010122221122211221111112112221212121112211112111221221111222221221212221112211111111111111111111111", "positions_angstrom": [[9.27, 5.83, 11.014], [8.895, 4.984, 9.713], [5.334, 9.28, 10.047], [1.648, 9.165, 5.513], [3.771, 7.743, 5.135], [7.476, 1.032, 5.776], [2.544, 1.674, 11.636], [8.667, 5.42, 8.189], [7.094, 9.386, 13.583], [9.897, 9.034, 16.453], [5.535, 3.499, 11.154], [5.131, 8.196, 5.922], [9.736, 9.521, 11.842], [7.151, 5.95, 8.069], [3.136, 3.356, 7.078], [7.851, 8.296, 14.512], [9.757, 3.975, 6.167], [4.853, 6.983, 14.162], [4.71, 3.02, 7.05], [3.751, 1.613, 10.578], [1.873, 4.383, 9.288], [0.182, 9.459, 6.129], [2.316, 7.725, 5.831], [6.136, 0.165, 7.798], [9.752, 8.157, 5.792], [8.655, 4.036, 7.355], [6.038, 0.501, 6.238], [1.714, 0.29, 11.81], [9.465, 2.635, 5.362], [1.547, 4.326, 10.895], [4.958, 1.707, 6.112], [1.26, 6.576, 5.412], [10.224, 6.617, 5.977], [4.623, 8.061, 10.858], [3.076, 2.262, 13.068], [5.196, 2.312, 10.152], [7.687, 0.373, 13.561], [5.891, 5.716, 7.08], [1.317, 1.88, 8.38], [0.708, 3.971, 6.884], [6.427, 10.265, 9.375], [2.802, 3.801, 13.521], [0.189, 0.71, 8.539], [9.818, 6.382, 7.548], [7.272, 8.74, 12.093], [0.458, 9.828, 7.705], [9.933, 0.17, 5.413], [6.336, 1.158, 10.194], [9.016, 1.282, 6.129], [1.384, 2.739, 11.145], [6.062, 6.858, 5.906], [10.319, 0.634, 10.069], [9.345, 1.273, 7.75], [4.539, 5.926, 7.972], [3.466, 7.591, 9.792], [2.402, 7.455, 7.441], [9.099, 7.385, 10.617], [9.585, 5.311, 5.239], [0.082, 0.385, 11.642], [2.599, 4.701, 12.13], [4.741, 8.423, 7.493], [5.549, 6.789, 11.143], [8.491, 8.836, 11.031], [5.104, 2.772, 8.595], [4.27, 8.488, 13.816], [5.697, 9.625, 5.416], [1.774, 3.389, 7.949], [0.314, 5.319, 11.345], [5.662, 4.224, 6.48], [1.468, 3.771, 14.536], [3.788, 7.325, 8.248], [7.896, 9.577, 9.697], [4.586, 4.538, 23.425], [8.086, 9.79, 23.443], [6.336, 1.874, 22.328], [8.086, 0.758, 22.051], [4.68, 4.972, 17.859], [6.452, 9.869, 20.034], [6.338, 8.496, 23.812], [4.587, 3.285, 21.84], [8.09, 8.54, 21.858], [0.821, 4.224, 17.553], [8.438, 5.484, 12.345], [6.334, 5.685, 23.858], [6.333, 0.439, 23.864], [2.71, 9.854, 19.978], [6.303, 4.377, 15.381], [9.634, 0.302, 17.44], [4.823, 5.735, 15.725], [6.322, 6.186, 18.591], [0.982, 7.012, 18.14], [4.586, 0.758, 22.043], [2.942, 6.169, 18.483], [1.008, 3.237, 19.65], [4.586, 9.792, 23.44], [1.086, 0.759, 22.044], [1.086, 4.539, 23.431], [8.148, 3.309, 19.765], [4.588, 8.538, 21.857], [4.579, 8.916, 19.832], [8.085, 4.538, 23.429], [7.691, 9.622, 17.787], [2.836, 0.442, 23.861], [6.267, 2.092, 20.181], [6.437, 7.387, 20.215], [2.789, 4.51, 19.578], [2.838, 7.128, 22.337], [9.833, 3.246, 23.804], [9.857, 2.24, 20.322], [9.266, 6.207, 16.18], [4.703, 3.427, 19.446], [1.634, 8.097, 15.974], [9.839, 8.498, 23.814], [8.202, 8.675, 19.774], [9.896, 4.634, 19.697], [8.005, 4.45, 17.919], [8.087, 6.013, 22.045], [9.835, 1.876, 22.332], [6.376, 6.852, 16.612], [9.838, 7.129, 22.338], [2.838, 5.687, 23.858], [6.312, 4.601, 19.881], [9.868, 9.853, 19.305], [9.876, 7.498, 20.289], [2.936, 2.077, 19.919], [2.837, 3.246, 23.796], [1.082, 3.286, 21.846], [9.837, 0.441, 23.865], [2.836, 1.875, 22.327], [8.086, 3.286, 21.843], [8.259, 1.734, 18.461], [9.836, 5.686, 23.858], [1.088, 6.011, 22.044], [2.714, 7.334, 20.167], [1.087, 8.537, 21.857], [7.371, 3.168, 16.467], [1.086, 9.793, 23.439], [6.337, 7.129, 22.337], [6.335, 3.244, 23.797], [1.03, 8.6, 19.647], [4.597, 7.407, 18.523], [8.877, 3.376, 14.962], [4.588, 6.011, 22.04], [2.836, 8.499, 23.811], [9.837, 5.709, 18.019], [5.768, 2.505, 17.734], [3.997, 4.468, 14.32], [10.085, 1.526, 12.679], [8.153, 7.952, 16.394], [3.067, 2.021, 16.902], [2.698, 0.653, 18.36], [1.338, 2.706, 16.304], [6.46, 0.728, 18.525], [3.884, 8.544, 12.233], [5.986, 5.17, 12.506], [0.166, 1.193, 15.704], [0.757, 7.181, 14.564], [0.77, 1.66, 18.219], [9.098, 1.458, 14.367], [4.612, 10.407, 18.324], [1.657, 9.536, 17.662], [8.263, 7.114, 18.385], [2.966, 6.545, 16.441], [5.531, 9.498, 14.01], [10.071, 5.399, 14.12], [3.058, 8.866, 14.827], [8.088, 1.197, 16.135]]}, "structure_after_r2SCAN": {"cell_angstrom": [10.5, 10.5, 29.0], "elements": "Si O O O O O Si Si Si O O Si O O O O Si O Si O O Si Si O O O Si O O Si O O Si Si O Si O Si O O Si Si Si O O O O O Si O O O O O O O O O Si O O O Si O Si O Si O O O Si O Hf Hf Hf O O O O O O O O O O O O Hf Hf Hf O O Hf Hf Hf O Hf Hf O Hf Hf O O O O O Hf O O O Hf Hf O Hf O O O Hf O Hf O O O O O O O O Hf O O O O O O Hf Hf Hf O Hf O O O O Sn O O O Sn O Sn Sn Sn O Nd O O O Sn O O O O O Nd O O", "tags": "11100010111010010101100000010100011110001100100101010010101101101001010122221122211221111112112221212121112211112111221221111222221221212221112211111111111111111111111", "positions_angstrom": [[9.368, 5.811, 11.005], [8.929, 4.982, 9.716], [5.455, 9.283, 10.025], [1.648, 9.165, 5.513], [3.771, 7.743, 5.135], [7.476, 1.032, 5.776], [2.699, 1.617, 11.576], [8.667, 5.42, 8.189], [7.275, 9.518, 13.524], [10.323, 8.889, 16.336], [5.619, 3.471, 11.141], [5.131, 8.196, 5.922], [9.876, 9.48, 11.822], [7.151, 5.95, 8.069], [3.136, 3.356, 7.078], [8.178, 8.58, 14.488], [9.757, 3.975, 6.167], [5.212, 6.979, 14.074], [4.71, 3.02, 7.05], [3.897, 1.528, 10.528], [1.912, 4.397, 9.265], [0.182, 9.459, 6.129], [2.316, 7.725, 5.831], [6.136, 0.165, 7.798], [9.752, 8.157, 5.792], [8.655, 4.036, 7.355], [6.038, 0.501, 6.238], [1.876, 0.223, 11.72], [9.465, 2.635, 5.362], [1.663, 4.29, 10.865], [4.958, 1.707, 6.112], [1.26, 6.576, 5.412], [10.224, 6.617, 5.977], [4.77, 8.037, 10.802], [3.268, 2.219, 12.991], [5.307, 2.289, 10.124], [7.8, 0.536, 13.415], [5.891, 5.716, 7.08], [1.317, 1.88, 8.38], [0.708, 3.971, 6.884], [6.532, 10.268, 9.346], [3.074, 3.776, 13.411], [0.189, 0.71, 8.539], [9.818, 6.382, 7.548], [7.402, 8.78, 12.074], [0.458, 9.828, 7.705], [9.933, 0.17, 5.413], [6.487, 1.172, 10.151], [9.016, 1.282, 6.129], [1.544, 2.7, 11.108], [6.062, 6.858, 5.906], [10.365, 0.637, 10.075], [9.345, 1.273, 7.75], [4.539, 5.926, 7.972], [3.538, 7.607, 9.804], [2.402, 7.455, 7.441], [9.21, 7.365, 10.622], [9.585, 5.311, 5.239], [0.246, 0.322, 11.597], [2.727, 4.686, 12.07], [4.741, 8.423, 7.493], [5.719, 6.77, 11.019], [8.608, 8.831, 10.996], [5.104, 2.772, 8.595], [4.543, 8.467, 13.766], [5.697, 9.625, 5.416], [1.774, 3.389, 7.949], [0.399, 5.244, 11.348], [5.662, 4.224, 6.48], [1.778, 3.749, 14.469], [3.788, 7.325, 8.248], [8.009, 9.56, 9.656], [5.045, 4.449, 23.268], [8.545, 9.702, 23.286], [6.794, 1.785, 22.171], [8.545, 0.67, 21.894], [5.108, 4.882, 17.719], [6.888, 9.778, 19.881], [6.796, 8.407, 23.655], [5.046, 3.196, 21.683], [8.548, 8.451, 21.7], [1.207, 4.1, 17.398], [8.576, 5.458, 12.368], [6.792, 5.596, 23.7], [6.791, 0.35, 23.707], [3.17, 9.764, 19.82], [6.64, 4.3, 15.179], [10.055, 0.184, 17.327], [5.181, 5.685, 15.589], [6.758, 6.078, 18.446], [1.383, 6.894, 17.981], [5.045, 0.669, 21.886], [3.377, 6.073, 18.339], [1.44, 3.142, 19.48], [5.044, 9.703, 23.283], [1.544, 0.67, 21.886], [1.544, 4.45, 23.273], [8.593, 3.197, 19.61], [5.047, 8.448, 21.699], [5.022, 8.824, 19.676], [8.543, 4.449, 23.271], [8.137, 9.508, 17.658], [3.294, 0.353, 23.704], [6.708, 1.994, 20.033], [6.898, 7.288, 20.059], [3.21, 4.412, 19.42], [3.296, 7.039, 22.18], [10.291, 3.157, 23.646], [10.313, 2.154, 20.17], [9.604, 6.099, 15.988], [5.141, 3.332, 19.313], [1.917, 7.948, 15.86], [10.298, 8.409, 23.656], [8.647, 8.57, 19.626], [10.311, 4.535, 19.506], [8.389, 4.341, 17.752], [8.545, 5.924, 21.888], [10.294, 1.788, 22.175], [6.79, 6.749, 16.454], [10.296, 7.04, 22.181], [3.296, 5.598, 23.701], [6.753, 4.507, 19.738], [10.306, 9.761, 19.182], [10.323, 7.409, 20.138], [3.393, 1.975, 19.735], [3.296, 3.157, 23.638], [1.54, 3.197, 21.689], [10.296, 0.352, 23.708], [3.295, 1.786, 22.169], [8.544, 3.197, 21.686], [8.706, 1.586, 18.375], [10.294, 5.597, 23.701], [1.546, 5.922, 21.887], [3.149, 7.243, 20.01], [1.545, 8.448, 21.699], [7.685, 3.125, 16.293], [1.544, 9.704, 23.282], [6.795, 7.04, 22.179], [6.793, 3.155, 23.64], [1.473, 8.513, 19.496], [5.042, 7.308, 18.38], [9.245, 3.3, 14.891], [5.046, 5.922, 21.882], [3.295, 8.41, 23.653], [10.244, 5.594, 17.815], [6.167, 2.415, 17.615], [4.327, 4.459, 14.116], [10.34, 1.481, 12.649], [8.536, 7.868, 16.246], [3.442, 1.887, 16.677], [3.143, 0.55, 18.176], [1.696, 2.579, 16.148], [6.894, 0.631, 18.363], [4.102, 8.513, 12.212], [6.165, 5.169, 12.393], [0.474, 1.099, 15.582], [1.132, 6.958, 14.466], [1.197, 1.55, 18.071], [9.342, 1.373, 14.294], [5.056, 10.304, 18.145], [2.044, 9.444, 17.559], [8.705, 7.003, 18.228], [3.364, 6.431, 16.32], [5.732, 9.55, 14.003], [10.364, 5.231, 13.956], [3.328, 8.793, 14.78], [8.388, 1.097, 16.05]]}, "notes_on_the_results": {"known_limit": "Where our DFT code holds a lanthanide's 4f shell in the core, it uses pslibrary's PAW files with an added f projector. That projector was set by agreement with VASP, so a repeat in VASP isn't wholly independent. "}, "run_times": ["melt and quench of 2 cells with the learned potential PET-MAD, 64 runs (167 atoms): 2,183 to 5,127 s each on 4 vCPUs (AMD EPYC, Intel Xeon).", "r²SCAN relaxation in our DFT code, 128 runs (167 atoms): 126 to 1,354 s each on 16 vCPUs (AMD EPYC, Intel Xeon).", "HSE06 single point in our DFT code, 3 runs (167 atoms): 932 to 1,155 s each on 16 vCPUs (Intel Xeon)."]}